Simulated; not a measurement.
{"title": "AsH₃(g) → AsH₂* + H*, at the two atoms of one dimer (bare Si and bare Si) on Si₀.₂₅Ge₀.₇₅(001)-2×1", "sort": "dissociative adsorption", "process": "epitaxy on Si₀.₂₅Ge₀.₇₅ from the vapour, or its doping, pretreatment or contamination", "equation": "AsH₃(g) → AsH₂* + H*", "surface": "Si₀.₂₅Ge₀.₇₅(001)-2×1: rows of dimers, eight to a cell. It is clean. The site is the two atoms of one dimer (Si and Si), which are bare. In the equation, * marks a group on the surface.", "molecules": ["arsine"], "series": [{"series": "dissociative adsorption, as the crystal changes (reaction: AsH₃(g) → AsH₂* + H*; face: (001)-2×1; cover of the other sites: none; site: the two atoms of one dimer)", "what_changes": "the crystal", "here": "Si₀.₂₅Ge₀.₇₅, at the two atoms of one dimer (bare Si and bare Si)"}, {"series": "dissociative adsorption, as the reaction changes (crystal: Si₀.₂₅Ge₀.₇₅; face: (001)-2×1; cover of the other sites: none; at the two atoms of one dimer (bare Si and bare Si))", "what_changes": "the reaction", "here": "AsH₃(g) → AsH₂* + H*"}, {"series": "dissociative adsorption, as the strain changes (reaction: AsH₃(g) → AsH₂* + H*; crystal: Si₀.₂₅Ge₀.₇₅; face: (001)-2×1; cover of the other sites: none; at the two atoms of one dimer (bare Si and bare Si))", "what_changes": "the strain", "here": "none"}], "method": {"slab": "The slab has 7 atomic layers, and was built at the weighted mean of the r²SCAN+rVV10 lattice constants of Si and Ge. Its atoms are in one fixed random arrangement, apart from the site's, and other arrangements would give other values. Its lowest two layers are held, as is the underside's ending of H. The top's reconstruction and cover were chosen, and weren't tested against others. For this record DFT relaxed all but the 64 held atoms of the slab's 144 (Ge₈₃Si₂₉H₃₂), in a periodic cell of 15.84 by 15.84 Å at 90° (2.51 nm²) that is 25 Å high.", "dft": "Plane-wave PAW DFT in our DFT code, with a cutoff of 510 eV (around which the plane waves fade out), the single k-point (0.25, 0.25), Gaussian smearing of 0.02 eV and a dipole correction. Each gas is one molecule in a box, at the same cutoff. Structures were converged on r²SCAN+rVV10's own forces, to 0.03 eV/Å unless a doubt says otherwise, by our optimiser, in which a learned potential only chooses the next point. Each energy is then a single point with a search for lower electronic states, magnetic ones included. The values in HSE06-D3(BJ), rev-vdW-DF2 and RPBE are such single points on r²SCAN+rVV10's structures, and not those methods' own minima or saddles. RPBE has no dispersion term, so can put a state that dispersion binds, as it does a large adsorbed molecule, far too high.", "search": "Paths were searched with the potential PET-MAD (PET-MAD-S 1.6, learned from r²SCAN without spin), with D3(BJ) added. From 2 choices of reacting atoms it relaxed 209 poses with the bonds half made, tried to climb from 21 of them to saddles, and drove the bonds from 20 other starts, and found 31 paths, repeats included. Some of those tries were on this slab with its other bare atoms of group IV capped by H, since the potential can let them catch the fragments. A saddle from there was only a first guess on the bare slab. 6 of the lowest paths were then tried in DFT. The record gives one that runs downhill from the gas if there is one, and otherwise the lowest, preferring those without side reactions. Each saddle has a negative curvature in DFT, and was followed down on both sides. A lower path, or another reaction altogether, may exist. Any barrier between the gas and the path's start wasn't searched for in DFT.", "zero_point_terms": "They are harmonic, from the vibrations of 10 atoms at and around the reacting bonds, with all the others held. Each is for r²SCAN+rVV10's own states, and needn't suit a method whose value is between others. ", "warnings": "The optimiser's points go through the program's interface for dynamics, which can warn of a trajectory's energy whenever the search jumps to an unrelated structure. A real change of electronic state at a given structure shows against its single point, and is then listed as a doubt."}, "known_errors": ["This sort of step missed our check against measurements. Against 3 measured activation energies of hydrides' and HCl's sticking on Si(001) and Ge(001), with zero-point terms added and the lowest of our mechanisms for each, r²SCAN+rVV10 was off by 0.33 eV on average (98% of their mean size), and too low in each. On the same structures the error was 0.26 eV (77%) in HSE06-D3(BJ), 0.21 eV (62%) in rev-vdW-DF2, 0.19 eV (57%) in RPBE. An apparent activation energy of sticking is only a rough measure of the saddle's energy from the gas.", "In 94 random steps of this kind, a second search with two to four times the tries found a path more than 0.1 eV lower, or one with no barrier, in 6, where barriers averaged 1.0 eV. Six slower ones hadn't ended, and neither search can find a mechanism that wasn't among its routes.", "On our structures, mostly of non-metals, VASP's single points repeated 133 of r²SCAN+rVV10's barriers to 0.008 eV on average (1% of their mean size), and 159 reaction energies to 0.012 eV (1%). A finer k-mesh moved such values by under 0.01 eV on average (under 1%), and by 0.17 eV at most.", "Energies are electronic ones, extrapolated to no smearing, with no zero-point, thermal or entropy terms and no spin–orbit coupling. They hold for this slab and coverage, and the slab's size wasn't varied for this case."], "reacting_bonds": {"site_and_mechanism": "AsH₂ goes to a surface Si atom and H to the other", "bonds_to_form": ["As145–Si11", "H146–Si12"], "bonds_to_break": ["As145–H146"]}, "outcome": "One saddle was found on the path.", "values": [{"quantity": "barrier", "definition": "The energy of the saddle less that of the adsorbed complex. The path itself starts 0.10 eV above the latter, and no barrier between those two was calculated.", "eV": {"r²SCAN+rVV10": 0.63, "HSE06-D3(BJ)": 0.7, "rev-vdW-DF2": 0.62, "RPBE": 0.56}, "agreement": "The slab's 3 methods with dispersion span 0.08 eV, or 13% of r²SCAN+rVV10's value.", "zero_point_term_to_add_eV": {"r²SCAN+rVV10": -0.08}}, {"quantity": "saddle's energy from the gas", "definition": "The energy of the saddle less that of the reactants apart. It's negative where the saddle lies below the gas's level.", "eV": {"r²SCAN+rVV10": -0.37, "HSE06-D3(BJ)": -0.48, "rev-vdW-DF2": -0.2, "RPBE": 0.18}, "agreement": "The slab's 3 methods with dispersion agree on the sign, and span 0.28 eV, or 76% of r²SCAN+rVV10's value. RPBE, without dispersion, has the opposite sign to r²SCAN+rVV10.", "zero_point_term_to_add_eV": {"r²SCAN+rVV10": -0.02}}, {"quantity": "reverse barrier", "definition": "The energy of the saddle less that of the path's end.", "eV": {"r²SCAN+rVV10": 2.09, "HSE06-D3(BJ)": 2.04, "rev-vdW-DF2": 1.96, "RPBE": 1.97}, "agreement": "The slab's 3 methods with dispersion span 0.13 eV, or 6% of r²SCAN+rVV10's value.", "zero_point_term_to_add_eV": {"r²SCAN+rVV10": -0.08}}, {"quantity": "adsorption energy", "definition": "The energy of the adsorbed complex less that of the reactants apart. It's negative where the gas binds, before it reacts. Only places near the reacting sites were searched.", "eV": {"r²SCAN+rVV10": -1.0, "HSE06-D3(BJ)": -1.17, "rev-vdW-DF2": -0.81, "RPBE": -0.38}, "agreement": "The slab's 3 methods with dispersion agree on the sign, and span 0.36 eV, or 36% of r²SCAN+rVV10's value. RPBE, without dispersion, has the same sign as r²SCAN+rVV10.", "zero_point_term_to_add_eV": {"r²SCAN+rVV10": 0.06}}, {"quantity": "reaction energy", "definition": "The energy of the path's end less that of the reactants apart. It's negative where the step releases energy. The product is the minimum in which this path ends, and may not be the lowest.", "eV": {"r²SCAN+rVV10": -2.46, "HSE06-D3(BJ)": -2.52, "rev-vdW-DF2": -2.16, "RPBE": -1.78}, "agreement": "The slab's 3 methods with dispersion agree on the sign, and span 0.36 eV, or 15% of r²SCAN+rVV10's value. RPBE, without dispersion, has the same sign as r²SCAN+rVV10.", "zero_point_term_to_add_eV": {"r²SCAN+rVV10": 0.06}}], "rate_constants": {"about": "log₁₀ of rates in s⁻¹ over one saddle at one site, by harmonic transition-state theory. Each takes its method's energies, and r²SCAN+rVV10's quantum vibrations of the atoms that the zero-point terms cover, with those under 50 cm⁻¹ raised to that. The spread is that of the methods with dispersion. It isn't the whole error, since tunnelling, other paths, anharmonic motion and the other atoms' entropy are left out. None is given where a barrier is too low for the theory, or from a molecule that the method binds by under 3kT. They haven't been checked against measurements, and aren't rates of growth or etching.", "tables": [{"of": "From the gas over the saddle. It's for a free site and an ideal gas at 1 Torr, and holds while adsorbed molecules mostly desorb again. None is given where they would mostly fill the site.", "rates": [{"celsius": 300, "log10_per_second": {"r²SCAN+rVV10": null, "HSE06-D3(BJ)": null, "rev-vdW-DF2": 3.7, "RPBE": 0.4}}, {"celsius": 400, "log10_per_second": {"r²SCAN+rVV10": null, "HSE06-D3(BJ)": null, "rev-vdW-DF2": 3.5, "RPBE": 0.7}}, {"celsius": 500, "log10_per_second": {"r²SCAN+rVV10": 4.5, "HSE06-D3(BJ)": null, "rev-vdW-DF2": 3.4, "RPBE": 0.9}}]}, {"of": "From the adsorbed complex over the saddle. The molecule can desorb instead, so this doesn't rank gases by how readily they react. ", "rates": [{"celsius": 300, "log10_per_second": {"r²SCAN+rVV10": 7.5, "HSE06-D3(BJ)": 6.9, "rev-vdW-DF2": 7.6, "RPBE": 8.1}, "spread_in_decades": 0.7}, {"celsius": 400, "log10_per_second": {"r²SCAN+rVV10": 8.2, "HSE06-D3(BJ)": 7.8, "rev-vdW-DF2": 8.4, "RPBE": 8.8}, "spread_in_decades": 0.6}, {"celsius": 500, "log10_per_second": {"r²SCAN+rVV10": 8.8, "HSE06-D3(BJ)": 8.4, "rev-vdW-DF2": 8.9, "RPBE": 9.2}, "spread_in_decades": 0.5}]}, {"of": "Backwards from the path's end over the saddle.", "rates": [{"celsius": 300, "log10_per_second": {"r²SCAN+rVV10": -4.8, "HSE06-D3(BJ)": -4.3, "rev-vdW-DF2": -3.6, "RPBE": -3.7}, "spread_in_decades": 1.2}, {"celsius": 400, "log10_per_second": {"r²SCAN+rVV10": -2.1, "HSE06-D3(BJ)": -1.7, "rev-vdW-DF2": -1.1, "RPBE": -1.2}, "spread_in_decades": 1.0}, {"celsius": 500, "log10_per_second": {"r²SCAN+rVV10": -0.1, "HSE06-D3(BJ)": 0.2, "rev-vdW-DF2": 0.7, "RPBE": 0.7}, "spread_in_decades": 0.8}]}]}, "notes": ["HSE06-D3(BJ)'s values are less sure, since the program warned of the surface before the step and the adsorbed complex (dispersion reference change)."], "states": {"about": "All of these are r²SCAN+rVV10's, unless a key names another method. An atom's number is its place in the cell, and a bonded neighbour is any atom within about 1.3 times the sum of the covalent radii, which at a saddle can be a mere contact. Energies count from the surface before the step, with any arriving gas far away. An imaginary wavenumber is from DFT's curvature along a direction that the optimiser's model gave, so its size is a lower limit. Stiff vibrations are the harmonic ones above 1300 cm⁻¹, of the atoms around the reacting bonds alone. Bader's charges are left out where their basins were doubtful, and on a slab with covalent bonds between like atoms, where their signs can mislead. Löwdin's are on another scale, and are too positive by the electrons that their orbitals miss, as their mean shows. A slab's gap and edges are those of the whole thin slab at its k-points, surface states and underside included, so they aren't the material's own. Those points omit Γ, so they can overstate even the slab's gap, and serve only to compare states. Where a molecule has no bound empty level, its LUMO is a state of its box. The dipole is the whole cell's, and is positive where its positive end is on top.", "in_order": [{"state": "the surface before the step", "is": "a minimum", "bonded_neighbours_Å": {"Si11": "Si12 2.33, Ge23 2.38, Ge27 2.40", "Si12": "Si11 2.33, Ge24 2.43, Ge28 2.43"}, "loewdin_charges_e": {"Si11": 0.25, "Si12": -0.07, "mean of all atoms": 0.03}, "gap_eV": {"r²SCAN+rVV10": 0.64, "HSE06-D3(BJ)": 1.0}, "band_edges_from_the_vacuum_eV": {"r²SCAN+rVV10": {"highest_filled": -5.18, "lowest_empty": -4.54}, "HSE06-D3(BJ)": {"highest_filled": -5.29, "lowest_empty": -4.29}}, "dipole_e_Å": -0.2}, {"state": "the arriving gas", "is": "a molecule of AsH₃", "lengths_Å": {"As145–H146": 1.52}, "stiff_vibrations_per_cm": [2189, 2204, 2204], "bonded_neighbours_Å": {"As145": "H148 1.52, H147 1.52, H146 1.52", "H146": "As145 1.52"}, "loewdin_charges_e": {"As145": 0.09, "H146": 0.03, "mean of all atoms": 0.04}, "homo_lumo_gap_eV": {"r²SCAN+rVV10": 6.79, "HSE06-D3(BJ)": 6.85}}, {"state": "the adsorbed complex", "is": "a minimum off the path, the lowest that was found with the gas whole, which may lie at another site", "energy_eV": -1.0, "lengths_Å": {"As145–H146": 1.51, "As145–Si9": 2.42, "As145–Ge25": 3.68}, "stiff_vibrations_per_cm": [2090, 2249, 2267], "bonded_neighbours_Å": {"Si9": "Si21 2.36, Ge25 2.42, Ge10 2.52, As145 2.42", "Ge25": "Si41 2.40, Si9 2.42, Ge44 2.47, Ge13 2.54", "As145": "H147 1.50, H148 1.50, H146 1.51, Si9 2.42", "H146": "As145 1.51"}, "loewdin_charges_e": {"Si9": 0.12, "Ge25": -0.05, "As145": 0.43, "H146": 0.05, "mean of all atoms": 0.03}, "gap_eV": {"r²SCAN+rVV10": 0.68, "HSE06-D3(BJ)": 1.04}, "dipole_e_Å": 0.26, "other_bonds_since_the_reactants": "Si9–As145 formed"}, {"state": "the path's start", "is": "a minimum", "energy_eV": -0.9, "lengths_Å": {"As145–Si11": 2.42, "H146–Si12": 4.23, "As145–H146": 1.5}}, {"state": "the saddle", "is": "a saddle", "energy_eV": -0.37, "lengths_Å": {"As145–Si11": 2.4, "H146–Si12": 2.15, "As145–H146": 1.64}, "angles_deg": {"H146–As145–Si11": 87, "As145–H146–Si12": 113}, "imaginary_wavenumber_per_cm": 829, "stiff_vibrations_per_cm": [1482, 2104, 2239], "bonded_neighbours_Å": {"Si11": "As145 2.40, Ge23 2.41, Ge27 2.41, Si12 2.43", "Si12": "Si11 2.43, Ge28 2.43, Ge24 2.43", "As145": "H148 1.50, H147 1.52, H146 1.64, Si11 2.40", "H146": "As145 1.64"}, "loewdin_charges_e": {"Si11": 0.12, "Si12": -0.1, "As145": 0.3, "H146": 0.06, "mean of all atoms": 0.03}, "gap_eV": {"r²SCAN+rVV10": 0.66, "HSE06-D3(BJ)": 1.01}, "dipole_e_Å": 0.22}, {"state": "the path's end", "is": "a minimum", "energy_eV": -2.46, "lengths_Å": {"As145–Si11": 2.38, "H146–Si12": 1.49, "As145–H146": 3.81}, "stiff_vibrations_per_cm": [2138, 2151, 2160], "bonded_neighbours_Å": {"Si11": "As145 2.38, Si12 2.40, Ge23 2.42, Ge27 2.42", "Si12": "H146 1.49, Ge28 2.40, Ge24 2.41, Si11 2.40", "As145": "H148 1.52, H147 1.52, Si11 2.38", "H146": "Si12 1.49"}, "loewdin_charges_e": {"Si11": 0.15, "Si12": 0.21, "As145": 0.03, "H146": -0.04, "mean of all atoms": 0.03}, "gap_eV": {"r²SCAN+rVV10": 0.71, "HSE06-D3(BJ)": 1.07}, "dipole_e_Å": -0.14}]}, "structures": {"about": "Positions in Å of the reacting groups and the atoms that hold them, with the vacuum along +z. The slab is periodic in its plane, so two bonded atoms may be printed a cell apart. The minima and saddles are r²SCAN+rVV10's.", "the path's start": "Si11 8.86 7.96 15.00; Si12 11.21 7.97 15.62; Ge23 8.06 5.86 14.09; Ge24 11.80 6.12 14.13; Ge27 8.08 10.03 13.98; Ge28 11.75 9.76 14.04; As145 7.71 8.06 17.12; H146 7.96 6.99 18.14; H147 6.20 8.04 17.04; H148 7.92 9.29 17.96", "the saddle": "Si11 8.75 7.96 15.03; Si12 11.14 7.96 15.47; Ge23 8.04 5.85 14.11; Ge24 11.81 6.07 14.10; Ge27 8.07 10.04 14.01; Ge28 11.77 9.81 14.02; As145 8.64 7.98 17.43; H146 10.25 7.70 17.41; H147 7.56 7.36 18.30; H148 8.59 9.41 17.88", "the path's end": "Si11 8.64 7.97 15.24; Si12 11.05 7.95 15.26; Ge23 8.06 5.90 14.12; Ge24 11.81 6.00 14.07; Ge27 8.08 9.98 14.02; Ge28 11.76 9.86 13.99; As145 7.90 7.91 17.51; H146 11.61 7.99 16.64; H147 6.45 8.12 17.09; H148 8.11 9.41 17.67"}, "run_times": ["relaxations with the learned potential PET-MAD and D3(BJ) (144 atoms): 37 s on 8 vCPUs (AMD EPYC).", "r²SCAN+rVV10 relaxation in our DFT code, with the learned potential PET-MAD choosing the steps, 7 runs (144 to 148 atoms): 95 to 211 s each on 16 vCPUs (AMD EPYC, Intel Xeon).", "r²SCAN+rVV10 single point in our DFT code, with a search for lower electronic states, 10 runs (144 to 148 atoms): 328 to 650 s each on 16 vCPUs (AMD EPYC, Intel Xeon).", "search for the step's paths with the learned potential PET-MAD and D3(BJ), 2 runs (148 to 162 atoms): 3,601 to 4,869 s each on 16 vCPUs (AMD EPYC).", "r²SCAN+rVV10 relaxation of a molecule in our DFT code, with the learned potential PET-MAD choosing the steps (4 atoms): 14 s on 8 vCPUs (AMD EPYC).", "r²SCAN+rVV10 single point of a molecule in our DFT code, with a search for lower electronic states (4 atoms): 15 s on 8 vCPUs (AMD EPYC).", "r²SCAN+rVV10 search for saddles and their ends in our DFT code, with the learned potential PET-MAD choosing the steps (148 atoms): 2,671 s on 16 vCPUs (AMD EPYC).", "rev-vdW-DF2 single point of a molecule in our DFT code, with a search for lower electronic states (4 atoms): 11 s on 8 vCPUs (AMD EPYC).", "RPBE single point of a molecule in our DFT code, with a search for lower electronic states (4 atoms): 7 s on 8 vCPUs (AMD EPYC).", "HSE06-D3(BJ) single point of a molecule in our DFT code, with a search for lower electronic states (4 atoms): 12 s on 8 vCPUs (AMD EPYC).", "rev-vdW-DF2 single point in our DFT code, with a search for lower electronic states (144 atoms): 201 s on 16 vCPUs (AMD EPYC).", "RPBE single point in our DFT code, with a search for lower electronic states (144 atoms): 205 s on 16 vCPUs (AMD EPYC).", "HSE06-D3(BJ) single point in our DFT code, with a search for lower electronic states (144 atoms): 32 s on one H200.", "rev-vdW-DF2 single points on 3 structures in our DFT code, with a search for lower electronic states (148 atoms): 517 s on 16 vCPUs (AMD EPYC).", "RPBE single points on 3 structures in our DFT code, with a search for lower electronic states (148 atoms): 364 s on 16 vCPUs (AMD EPYC).", "HSE06-D3(BJ) single points on 3 structures in our DFT code, with a search for lower electronic states (148 atoms): 104 s on one H200.", "r²SCAN+rVV10 force constants by finite differences in our DFT code, 4 runs (144 to 148 atoms): 1,011 to 2,201 s each on 16 vCPUs (AMD EPYC, Intel Xeon).", "r²SCAN+rVV10 force constants by finite differences in our DFT code (4 atoms): 38 s on 8 vCPUs (AMD EPYC)."]}